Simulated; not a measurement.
{"formula": "LiBr", "space_group": "Fm-3m", "property": "the elastic constants, and the bulk, shear and Young's moduli", "method": {"name": "small strains, starting from the crystal as relaxed in SCAN", "program": "VASP 6.6.1", "run_in": "SCAN", "as_run": ["VASP strained the relaxed crystal, in SCAN."], "in_general": "The cell is strained slightly along each independent direction, its atoms are relaxed, and the elastic constants are read from the stresses, in the ground state's own method and magnetic order. The moduli are Hill's means for a dense polycrystal at 0 K. They say how a perfect crystal gives at first, and nothing of when it yields or breaks. Our DFT code, VASP or ABINIT gives the forces and stresses, and our own scripts fit the constants to them. Outside our DFT code they also relax the atoms, and they correct VASP's stress for its cutoff."}, "notes": ["VASP strained the relaxed crystal, in SCAN."], "structure": {"cell": {"a": 5.465}, "sites": [["Li", "4a", 0, 0, 0], ["Br", "4b", 0.5, 0.5, 0.5]], "relaxed_in": "SCAN", "starting_structure": "a measured one from the Crystallography Open Database"}, "values": {"bulk_modulus_in_GPa": 29, "shear_modulus_in_GPa": 20, "Young's_modulus_in_GPa": 49}, "notes_on_the_results": {"notes": ["Elastic constants in GPa (atoms relaxed under strains of about 1%): C₁₁ = 52.3, C₁₂ = 17.7, C₄₄ = 22.0.", "A polycrystal, by Hill's mean: bulk modulus 29.2 GPa, shear modulus 20.0 GPa, Young's modulus 48.9 GPa, Poisson's ratio 0.22."]}, "run_times": {"this_calculation": ["The learned potential PET-OMat, finite-difference Hessian to precondition DFT's relaxation, 2 runs (2 atoms): 1 s each on 4 vCPUs (AMD EPYC).", "VASP, SCAN relaxation in a fixed cell for the elastic constants, 2 runs (2 atoms, 432 k-points, 1 step): 30 to 31 s each on 4 vCPUs.", "Together these used 4.2 vCPU-minutes."]}}